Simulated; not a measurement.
{"formula": "Cs3OCl", "space_group": "Pnma", "property": "Seebeck coefficient against doping and temperature", "of": {"carriers": "holes"}, "method": {"name": "Boltzmann equation at a constant relaxation time, on HSE06's bands with spin–orbit coupling, as our own script fitted them to its levels and r²SCAN's", "program": "The DFT code and BoltzTraP2 26.3.1", "known_error": "In our only tests with gaps over 1 eV in r²SCAN, on three oxides and TiCoSb, whose gaps reach 2.2 eV, it fell short of all 14 measured coefficients, typically by a third. Our checks add no k-points between the lines that a note describes, so a value can occasionally be off by several times what they show, above all where many bands cross near an edge, as in a supercell."}, "notes": ["Each mass is that of one parabolic band with as many holes and the same conductivity or Seebeck coefficient.", "While one sign of carrier conducts, the coefficient depends on how the relaxation time changes with energy, and not on its length. The second set of values has scattering in proportion to the density of states, which in doped crystals missed measurements by more, nearly always falling short, and sometimes had the wrong sign.", "Doping only moves the Fermi level in the static crystal's bands, which is crude at 10²¹ per cm³. Phonon drag and polarons are left out, and whether the crystal can be so doped or so heated isn't calculated.", "The remaining notes are on the crystal's structure and ground state.", "The gap in r²SCAN+rVV10 is typically 20 to 30% too narrow, by our tests."], "caution": "Some of these results are doubtful; see the notes after them.", "structure": {"cell": {"a": 9.389, "b": 4.379, "c": 16.178}, "sites": [["Cs", "4c", 0.0301, 0.25, 0.1006], ["Cs", "4c", 0.1714, 0.25, 0.5007], ["Cs", "4c", 0.2875, 0.25, 0.7894], ["O", "4c", 0.1639, 0.25, 0.9377], ["Cl", "4c", 0.4237, 0.25, 0.1708]], "relaxed_in": "r²SCAN+rVV10", "starting_structure": "a measured one from the Crystallography Open Database"}, "values": {"net_doping_per_cm3": [1e+18, 1e+19, 1e+20, 1e+21], "seebeck_coefficient_microvolt_per_K": {"300 K": [773, 574, 376, 174], "600 K": [824, 626, 427, 229], "900 K": [861, 663, 465, 267]}, "seebeck_coefficient_with_scattering_by_density_of_states_microvolt_per_K": {"300 K": [767, 568, 370, 170], "600 K": [822, 624, 425, 227], "900 K": [859, 660, 462, 264]}, "seebeck_coefficient_by_axis_microvolt_per_K": {"a": {"300 K": [763, 564, 367, 179], "600 K": [841, 642, 444, 249], "900 K": [877, 678, 480, 282]}, "b": {"300 K": [772, 574, 375, 172], "600 K": [824, 626, 427, 229], "900 K": [862, 664, 465, 268]}, "c": {"300 K": [795, 596, 398, 198], "600 K": [818, 619, 420, 218], "900 K": [null, null, null, null]}}, "conductivity_over_relaxation_time_1e18_per_ohm_m_s": {"300 K": [0.0034, 0.034, 0.34, 3.1], "600 K": [0.0023, 0.023, 0.23, 2.2], "900 K": [0.0018, 0.018, 0.18, 1.7]}, "conductivity_over_relaxation_time_by_axis_1e18_per_ohm_m_s": {"a": {"300 K": [0.00034, 0.0034, 0.034, 0.29], "600 K": [0.00025, 0.0025, 0.025, 0.23], "900 K": [0.00021, 0.0021, 0.021, 0.2]}, "b": {"300 K": [0.0093, 0.093, 0.92, 8.6], "600 K": [0.0063, 0.063, 0.63, 5.9], "900 K": [0.005, 0.05, 0.5, 4.8]}, "c": {"300 K": [0.00052, 0.0052, 0.052, 0.51], "600 K": [0.00038, 0.0038, 0.038, 0.36], "900 K": [null, null, null, null]}}, "fermi_level_below_the_valence_band_top_eV": {"300 K": [-0.19, -0.13, -0.07, 0.0], "600 K": [-0.41, -0.29, -0.17, -0.05], "900 K": [-0.66, -0.48, -0.3, -0.11]}, "conductivity_mass_in_electron_masses": {"300 K": [8.3, 8.3, 8.4, 9.0], "600 K": [12, 12, 12, 13], "900 K": [15, 15, 16, 16]}, "seebeck_mass_in_electron_masses": {"300 K": [8.7, 8.7, 8.6, 7.6], "600 K": [6.5, 6.5, 6.4, 6.2], "900 K": [5.8, 5.8, 5.7, 5.6]}, "highest_power_factor_over_relaxation_time_1e10_W_per_m_K2_s": {"300 K": 9.5, "600 K": 11, "900 K": 12}, "doping_at_that_power_factor_per_cm3": {"300 K": 8e+20, "600 K": 1e+21, "900 K": 1e+21}, "seebeck_coefficient_at_that_power_factor_microvolt_per_K": {"300 K": 191, "600 K": 229, "900 K": 267}, "gap_of_these_bands_eV": 3.05}, "ground_state": {"method": "r²SCAN+rVV10", "program": "dft", "energy_above_hull_meV_per_atom": 0, "magnetic_order": "none"}, "notes_on_the_results": {"notes": ["The holes are so heavy that they may hop rather than move in bands, which the calculation assumes.", "The bands are r²SCAN's, corrected by a fit to HSE06's own levels at 46 k-points. Near the edges the fit misses a point that is left out of it by about 6 meV, on average.", "The bands have a gap of 3.05 eV, against a gap of 2.39 eV in r²SCAN with spin–orbit coupling.", "The sums count the calculated bands' states within 1.2 eV of the band edges, with BoltzTraP2's limit on the Fermi function's argument (fd._FD_XMAX) set to 60. For the second set, our script finds the mean squared velocity at each energy in bins of 0.005 meV, on up to eight randomly shifted k-meshes.", "BoltzTraP2 interpolated the bands from 369 k-points that symmetry leaves distinct, and misses further points near the edges by about 1 meV. The crystal's lattice planes lie up to 16.2 Å apart, so each k-point near a band edge was put on a line of 16 across the zone, at right angles to those planes. As a check, the sums were repeated with lines of half as many, and with a Fourier series that is smoother from one line to the next, each time with other random shifts. That changes the given tables of Seebeck coefficients and conductivities by 5% or less, with a coefficient's size taken as at least 86 μV/K and at most 500. Any that it changes by over 5%, or doesn't give, is null, as is an axis's coefficient wherever its conductivity is. So is any mass or power factor that rests on one, or itself changes by over 10%, or whose best doping isn't settled.", "The values without an axis are for grains of all orientations side by side. It can conduct under 5% as well along a as it does at best, so the coefficient there is of little use.", "The highest power factor is sought among the dopings of 10¹⁷ to 10²¹ per cm³ that give the coefficient the carriers' own sign, and leave the Fermi level within 0.5 eV of the gap. At 600 and 900 K it is still rising at one of those limits.", "The remaining notes are on the crystal's structure and ground state.", "Learned potentials relaxed some other structures of this formula and put them higher, and DFT didn't calculate them, so one may still be lower."]}, "run_times": {"this_property": ["r²SCAN single point (20 atoms, 16 k-points): 17 s on 4 vCPUs (AMD EPYC).", "r²SCAN single point (20 atoms, 72 k-points): 11 s on 16 vCPUs (AMD EPYC).", "r²SCAN single point with band energies, 2 runs (20 atoms, 16 k-points): 9 s (bands at 15 k-points) and 15 s (bands at 46 k-points) on 16 vCPUs (AMD EPYC).", "r²SCAN+SOC single point with band energies, 6 runs (20 atoms, 16 k-points): from 12 s (bands at 4 k-points) to 55 s (bands at 73 k-points) on 16 vCPUs, summing to 3.2 min.", "Gaussian-process model of a hybrid's correction to the bands, 4 runs: 1 to 2 s each on 4 vCPUs (AMD EPYC), summing to 6 s.", "HSE06+SOC single point with band energies, 3 runs (20 atoms, 6 k-points, light settings): from 4.0 min (bands at 18 k-points) to 5.7 min (bands at 12 k-points) on 32 vCPUs (Intel Xeon), summing to 14 min.", "r²SCAN+SOC single point with band energies, 4 runs (20 atoms, 16 k-points, bands at 72 k-points): 2.4 to 4.5 min each on 16 vCPUs (Intel Xeon), summing to 13 min.", "BoltzTraP2, band interpolation and Boltzmann transport, 3 runs (20 atoms, 20 bands): from 14 s (199 irreducible k-points) to 29 s (369 irreducible k-points) on 4 vCPUs (AMD EPYC), summing to 67 s.", "Together these used 12 vCPU-hours."]}}